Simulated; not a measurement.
{"formula": "C7H11NO7", "space_group": "P2_1", "property": "refractive index and optical absorption", "method": {"name": "r²SCAN+rVV10 by independent particles, moved to HSE06's gap, without excitons, local fields, phonons or spin–orbit coupling", "program": "dft", "known_error": "In our tests on three crystals of molecules or rare-gas atoms the refractive index was 6 to 9% too high, partly because their relaxed cells are denser than the measured ones."}, "notes": ["Local fields, which are strong in a molecule or a molecular ion, would lower the index most along its bonds, and can halve the birefringence, though they hardly changed a carbonate's.", "The onsets rest on HSE06's gap, which is too narrow in such crystals, and leave out excitons, which lower a real edge and so take back much of that error, or reverse it. In our two tests, that gap lay 0.3 and 0.4 eV above the measured edge of absorption.", "Coordinates of k are in the reciprocal axes of the conventional cell.", "The remaining notes are on the crystal's structure and ground state.", "In a crystal of molecules, the gap in r²SCAN+rVV10 was typically 35 to 45% narrower than by G₀W₀ in our tests."], "values": {"refractive_index_at_long_wavelengths": 1.64, "electronic_permittivity": 2.68, "refractive_index_at_589_nm": 1.66, "refractive_index_at_589_nm_by_polarisation": {"along b": 1.5, "at 35° from a": 1.66, "at 41° from c": 1.81}, "birefringence_at_long_wavelengths": 0.283, "birefringence_at_589_nm": 0.313, "abbe_number": 37, "onset_of_direct_absorption_at_1_per_μm_eV": 4.86, "onset_above_band_gap_eV": 0.04, "onset_of_direct_absorption_at_10_per_μm_eV": 5.06, "direct_absorption_at_589_nm_per_μm": 0, "efficiency_of_an_ideal_solar_cell_0.5_μm_thick_by_direct_absorption_percent": 0.0}, "structure": {"cell": {"a": 6.98, "b": 6.244, "c": 10.045, "beta": 96.17}, "sites": [["C", "2a", 0.0153, 0, 0.4989], ["C", "2a", 0.1869, 0.4724, 0.1337], ["C", "2a", 0.1992, 0.4932, 0.5165], ["C", "2a", 0.2894, 0.5903, 0.7615], ["C", "2a", 0.3056, 0.6704, 0.1805], ["C", "2a", 0.3254, 0.535, 0.6233], ["C", "2a", 0.4849, 0.1135, 0.7795], ["H", "2a", 0.0134, 0.5489, 0.7134], ["H", "2a", 0.0785, 0.0557, 0.8387], ["H", "2a", 0.1585, 0.8713, 0.0338], ["H", "2a", 0.1894, 0.3568, 0.2156], ["H", "2a", 0.2488, 0.3972, 0.0498], ["H", "2a", 0.2596, 0.4542, 0.4248], ["H", "2a", 0.2444, 0.7456, 0.2647], ["H", "2a", 0.3023, 0.0141, 0.6359], ["H", "2a", 0.3554, 0.7564, 0.9868], ["H", "2a", 0.3778, 0.9598, 0.0957], ["H", "2a", 0.4776, 0.5312, 0.6094], ["O", "2a", 0.002, 0.036, 0.9133], ["O", "2a", 0.0931, 0.9939, 0.6181], ["O", "2a", 0.1098, 0.0117, 0.3981], ["O", "2a", 0.1171, 0.5847, 0.7977], ["O", "2a", 0.3635, 0.1389, 0.8574], ["O", "2a", 0.4294, 0.6405, 0.8428], ["O", "2a", 0.4515, 0.0377, 0.6584], ["N", "2a", 0.2974, 0.8251, 0.0684]], "relaxed_in": "r²SCAN+rVV10", "starting_structure": "a measured one from the Crystallography Open Database"}, "ground_state": {"method": "r²SCAN+rVV10", "program": "dft", "energy_above_hull_meV_per_atom": 159, "magnetic_order": "none"}, "notes_on_the_results": {"notes": ["Every transition is moved up by 1.27 eV, which makes the least direct gap 4.84 eV, as in HSE06. The band gap in HSE06 is 4.82 eV, and without phonons nothing is absorbed between the two.", "The transition across r²SCAN+rVV10's least direct gap, at the zone-boundary point k = (0, 0, 0.5), is forbidden or nearly so: its Kane energy 2|p|²/m is under 0.01 eV. The first transition at that point whose mean Kane energy is 1 eV or more lies 1.01 eV higher.", "Some polarisation reaches 1 per μm at 4.84 eV, and at 5.02 eV all of them do, a spread of 0.18 eV. The first polarisation lies at 33° from a and the last at 40° from a, 73° apart.", "Up to 12 eV, the mean ε₂, smoothed by 0.1 eV, has peaks of 3.3 at 5.8 eV, 1.0 at 6.3 eV, 2.4 at 8.4 eV and 1.5 at 9.1 eV.", "The remaining notes are on the crystal's structure and ground state.", "Its volume ends 8% smaller than in the measured structure from which it began. The calculation leaves out thermal and zero-point expansion."]}, "run_times": {"this_property": ["HSE06 single point with band energies (52 atoms, 18 k-points, bands at 9 k-points): 46 s on 16 vCPUs (AMD EPYC).", "r²SCAN+rVV10 single point with independent-particle optics (52 atoms, 36 k-points, 18-point k-mesh for the optics, 200 bands, k·p interpolation between the k-points): 24 s on 16 vCPUs (AMD EPYC).", "r²SCAN+rVV10 single point with independent-particle optics (52 atoms, 36 k-points, 1 k-point for the optics, 75 empty bands): 26 s on 16 vCPUs (AMD EPYC).", "Together these used 26 vCPU-minutes."]}}